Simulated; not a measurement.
{"formula": "HfIrGe", "space_group": "P-62m", "property": "plasma frequency and Fermi velocity", "method": {"name": "r²SCAN", "program": "The DFT code and BoltzTraP2 26.3.1", "known_error": "In our tests on 28 metals, its plasma frequencies missed the measured ones by 13% in the median and were mostly too high, most of all in the magnets Fe and FeSn, at 1.7 and 2.6 times the measured."}, "notes": ["BoltzTraP2 interpolated the bands from 273 irreducible k-points. The sums over the Fermi surface are at 300 K, without spin–orbit coupling. The plasma frequency is Drude's, unscreened. All electrons are taken to have one mean free path λ, which isn't calculated. Correlations that make electrons heavier are left out."], "caution": "Some of these results are doubtful; see the notes after them.", "values": {"plasma_frequency_eV": 3.05, "rms_fermi_velocity_1e5_m_per_s": 7.18, "resistivity_times_mean_free_path_1e-16_ohm_m2": 39.7, "lowest_plasma_frequency_eV": 0.68, "highest_plasma_frequency_eV": 5.19, "resistivity_times_mean_free_path_along_best_axis_1e-16_ohm_m2": 13.8, "resistivity_times_mean_free_path_along_worst_axis_1e-16_ohm_m2": 614}, "structure": {"cell": {"a": 6.99, "c": 3.609}, "sites": [["Hf", "3f", 0.3934, 0, 0], ["Ir", "1a", 0, 0, 0], ["Ir", "2d", "1/3", "2/3", 0.5], ["Ge", "3g", 0.7359, 0, 0.5]], "relaxed_in": "r²SCAN", "starting_structure": "a calculated one from the Open Quantum Materials Database"}, "ground_state": {"method": "r²SCAN", "program": "dft", "energy_above_hull_meV_per_atom": 15, "magnetic_order": "none"}, "notes_on_the_results": {"notes": ["The plasma frequency is 0.68 eV in the ab plane and 5.19 along c, with a root mean square of 3.05. On their own k-mesh, these sums have 0.12 states per eV and atom at the Fermi level.", "The resistivity times λ is 614 × 10⁻¹⁶ Ω m² in the ab plane and 13.8 along c, with a harmonic mean of 39.7.", "Its free electrons move almost only along one direction. Such a metal often opens a gap by a Peierls distortion, which needs a larger cell or less symmetry than the relaxation allows.", "The remaining notes are on the crystal's structure and ground state.", "The crystal lies 15 meV per atom above another structure of this formula, one from the Materials Project in space group Pnma."]}, "run_times": {"this_property": ["r²SCAN single point with band energies (9 atoms, 396 k-points, bands at 56 k-points): 28 s on 4 vCPUs (Intel Xeon).", "r²SCAN single point with band energies, 4 runs (9 atoms, 396 k-points): from 8 s (bands at 140 k-points) to 58 s (bands at 320 k-points) on 16 vCPUs, summing to 1.8 min.", "BoltzTraP2, band interpolation and Boltzmann transport, 3 runs (9 atoms, 5 bands): from 4 s (56 irreducible k-points) to 4 s (273 irreducible k-points) on 4 vCPUs (AMD EPYC), summing to 12 s.", "Together these used 32 vCPU-minutes."]}}